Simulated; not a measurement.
{"formula": "In2Sn3Br8", "space_group": "C2/m", "property": "Mössbauer parameters", "of": {"nucleus": "119Sn"}, "method": {"name": "r²SCAN+rVV10", "program": "dft", "known_error": "In our tests its isomer shifts missed 27 measured ones by 0.12 mm/s on average, and its splittings were typically a quarter off, and too large for tin(II)."}, "notes": ["The parameters are for atoms at rest. Velocities are for the γ ray of 23.87 keV. The splitting has the sign of eQVzz, for the excited level's tabulated quadrupole moment Q of −132 mb (Stone, IAEA, INDC(NDS)-0833, 2021). A site's number counts its element's sites in the structure's order.", "The isomer shift is against CaSnO₃ or SnO₂, from the density at the nucleus by a straight line that is fitted to the measured shifts of 27 sites. How well it ranks similar crystals hasn't been tested.", "Spin–orbit coupling is left out, which can move the gradients at and beside In and Sn. In our tests it moved some heavy elements' by next to nothing, and Bi's in Bi₂Se₃ by over half.", "The remaining notes are on the crystal's structure and ground state.", "The gap of a halide in r²SCAN+rVV10 is typically 25 to 35% too narrow, by our tests."], "caution": "The crystal's structure or ground state is in some doubt; see the notes after the results.", "structure": {"cell": {"a": 14.432, "b": 7.937, "c": 8.073, "beta": 89.76}, "sites": [["In", "4i", 0.2804, 0, 0.9772], ["Sn", "2a", 0, 0, 0], ["Sn", "4h", 0, 0.2368, 0.5], ["Br", "4i", 0.1395, 0, 0.2725], ["Br", "4i", 0.3849, 0, 0.6076], ["Br", "8j", 0.1091, 0.2517, 0.8068]], "relaxed_in": "r²SCAN+rVV10", "starting_structure": "a calculated one from the Alexandria database"}, "values": {"sites": {"Sn1": {"isomer_shift_mm_per_s": 4.26, "quadrupole_splitting_mm_per_s": -0.17, "Vzz_1e21_V_per_m2": 1.89, "asymmetry": 0.74, "Vzz_axis": "along b"}, "Sn2": {"isomer_shift_mm_per_s": 3.93, "quadrupole_splitting_mm_per_s": 0.51, "Vzz_1e21_V_per_m2": -5.62, "asymmetry": 0.75, "Vzz_axis": "along b"}}, "mean_isomer_shift_mm_per_s": 4.04}, "ground_state": {"method": "r²SCAN+rVV10", "program": "dft", "energy_above_hull_meV_per_atom": 72, "magnetic_order": "none"}, "notes_on_the_results": {"notes": ["By Löwdin's projections, Sn1's valence shell holds 1.97 s and 1.45 p electrons, of which the p orbital along the axis of Vzz holds 0.47 electrons, and the two across it 0.49 each on average; Sn2's valence shell holds 1.91 s and 1.51 p electrons, of which the p orbital along the axis of Vzz holds 0.54 electrons, and the two across it 0.48 each on average. These counts move charge from anions to cations, so they compare only between sites with like neighbours, and to about 0.03 electron. In our tests an imbalance of under 0.2 electron followed the gradient poorly. In a few test crystals an s electron was worth about +3.6 mm/s of shift, and a p electron −0.4.", "The remaining notes are on the crystal's structure and ground state.", "The crystal's relaxation moved far from the starting structure."]}, "run_times": {"this_property": ["r²SCAN+rVV10 single point with electric field gradients (13 atoms, 90 k-points): 14 s on 16 vCPUs (Intel Xeon).", "r²SCAN+rVV10 single point (13 atoms, 90 k-points): 12 s on 16 vCPUs (AMD EPYC).", "Together these used 6.9 vCPU-minutes."]}}